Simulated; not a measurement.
{"step": "RuCl4* → RuCl3* + Cl*", "covered_by": "O*, 10 in the cell, or 9.8 a nm²", "face": "Ru(0001)", "about": "Part of a network of reactions for the thermal atomic layer deposition of Ru on itself. The slab was cut from the crystal at rev-vdW-DF2's lattice (a = 2.711, c = 4.276 Å), and is 6.4 Å thick, with its lowest 50% of atoms held. In rev-vdW-DF2's tests of this slab with Cl, CO and an adatom, a finer k-mesh than the energies' moved an energy of adsorption by up to 0.01 eV (0.5%), a wider cell (where the site was the same) by 0.01 eV (0.6%), and more held layers by 0.07 eV (3.3%), where the percentages are of those energies' mean size.", "method": "Plane-wave PAW DFT in our DFT code. rev-vdW-DF2 made the structures and vibrations, from starts that learned potentials proposed, and r²SCAN+rVV10, optB88-vdW and RPBE are single points on those structures. optB88-vdW is close kin to rev-vdW-DF2, so their agreement shows little. RPBE has no dispersion, so it binds large fragments too weakly, to the slab and to each other. A star marks what is adsorbed. Energies are electronic, with no zero-point energy unless they say so. PET-MAD ran with D3 dispersion. The slab is Ru64, with its lowest 32 atoms held, in a cell of 1.02 nm² by 25 Å, with a dipole correction. Its k-mesh is 2×2 shifted for structures and 3×3 shifted for energies, which are extrapolated from a Gaussian smearing of 0.2 eV. Each energy had a search for lower electronic states. rev-vdW-DF2's also tested for a magnet, and the other methods have spin only where it found one. In a bond or a structure the slab's atoms are marked (s) and the layer's (l), and z is from the slab's highest atom under the layer alone. Atoms count as bonded within 1.22 times the sum of their covalent radii plus 0.1 Å, and hollows of different stacking aren't told apart. Wavenumbers are with the slab held still, so by the reduced mass the stretch of a bond to one of its atoms is too low, by up to about half where that atom is much the lighter. The layer is held still too, so the stretch of a heavy atom's bond to one of its light atoms can be several times too low. The layer's copies are spectators, and whatever the equation names is added to them. Every structure has that same count, which stay whole on the slab but are arranged anew, and its energy is taken against the layer alone, as its own search arranged it, which needn't be the lowest way. What is added can squeeze the spectators into the rest of a small cell, which can cost more than on a wide face at this coverage. Only a metal atom that is added, bare or in a complex, may bond to spectators, and not if one of its ligands is their like. Any other bond to one counts as another species, and so as another step. Whether such a layer would form, or last at a process's temperature, isn't tested here. Each reactant and product is at its lowest found, in a cell of its own with the whole layer. But RuCl4* was sought by landing the free molecule, so a lower form may lie behind a barrier. A path may pass through such a form, and the values still count from the given one.", "the_layer_alone_in_rev-vdW-DF2": {"copies_by_their_bonds": {"O to 3 Ru": 10}}, "search": "The learned potential PET-MAD began 18 scans and 40 guesses with the bonds half made, tried tops in 64 further arrangements of the spectators, and refined the lowest. DFT tried 3 of its lowest paths, and a lower one may exist. Moves between sites, of the spectators too, are taken to be faster than the step.", "known_errors": ["Against 15 barriers of small molecules on Ru, Rh, Ir and NiAl, derived from measurements (three are those of functionals that match molecular beams, one of them RPBE), the mean absolute error was 0.41 eV (46% of the mean size) in rev-vdW-DF2, 0.50 (55%) in r²SCAN+rVV10, 0.35 (39%) in optB88-vdW and 0.16 (18%) in RPBE. On average rev-vdW-DF2 put the 7 from the gas 0.56 eV (77%) too low, the 5 splittings on the surface 0.29 eV (31%) too low and the 3 recombinations 0.28 eV (22%) too high. In rev-vdW-DF2, 29 differences between them of over 0.2 eV (0.87 on average) were 58% off, and 86% had the right sign. So rev-vdW-DF2 missed our pass mark (0.2 eV and 25%, with differences under 50% off and 85% right in sign). RPBE met it. Trends between faces are barely tested. No measured case had a halogen, a precursor or a large ligand, or was on Mo or a silicide.", "In all 26 whole reactions that were checked against tabulated enthalpies (of metal halides, carbonyls and RuO₄), all four methods put the way from the gaseous precursor to the film too far uphill, by a mean 1.6 to 1.9 eV a molecule (47% to 57% of the mean size). Their spread doesn't show this error, and how it's shared among the steps is unknown.", "That check is of clean faces. Among spectators only two values were checked, water's binding among O on Ru and CO's barrier to burning among O on Rh (with 0.44 of a layer, against the measured 0.5), and the mean absolute error was 0.18 eV (20% of the mean size) in rev-vdW-DF2, 0.33 (37%) in r²SCAN+rVV10, 0.18 (21%) in optB88-vdW and 0.27 (30%) in RPBE. These are too few for a pass.", "A lower arrangement may exist. A fragment that is no step's reactant has seldom had such a start.", "Of 161 random states and tops on covered faces, a search twice as long from another seed found one lower by over 0.1 eV for 29 (18%), by 1.12 eV at most, and only a higher one for 25. It found one for 1 of the 2 that had none.", "In 14 random cases with no spin in the narrower cells, VASP's r²SCAN+rVV10 gave the saddles' heights over their two ends within 0.008 eV of this program's on average (1.0% of their mean size), and 0.04 eV at worst."], "outcome": "The top is a saddle that was converged on DFT's forces, with a negative curvature along its mode. DFT relaxations from its two sides gave the structures before and after it. Those could stop at 0.05 eV/Å, so either may be a shelf and no true minimum.", "top_above_the_reactants_eV": {"covered": {"rev-vdW-DF2": 0.43, "r²SCAN+rVV10": 0.37, "optB88-vdW": 0.43, "RPBE": 0.31, "range": "0.12 eV, 31% of their mean size (0.06 eV without RPBE)"}, "clean": {"rev-vdW-DF2": 0.25, "r²SCAN+rVV10": 0.3, "optB88-vdW": 0.27, "RPBE": 0.28}}, "top_above_the_free_molecule_eV": {"covered": {"rev-vdW-DF2": -2.17, "r²SCAN+rVV10": -2.65, "optB88-vdW": -2.1, "RPBE": 0.13, "range": "2.78 eV, 158% of their mean size (0.55 eV without RPBE)", "signs": "differ, but only by RPBE's"}, "clean": {"rev-vdW-DF2": -5.91, "r²SCAN+rVV10": -6.44, "optB88-vdW": -5.77, "RPBE": -3.63}}, "rise_of_the_top_from_the_clean_face_eV": {"rev-vdW-DF2": 3.74, "r²SCAN+rVV10": 3.78, "optB88-vdW": 3.67, "RPBE": 3.76, "range": "0.11 eV, 3% of their mean size (0.11 eV without RPBE)", "signs": "agree"}, "entrance": "PET-MAD pressed the molecule through the layer onto the slab and lifted it off in several ways, and DFT relaxed only the highest point of the lowest one or two, with the height of its centre held and springs that keep its bonds from stretching far, which can raise it. A point whose layer then moved by over 0.8 Å is passed over, so the easiest way in may be lower. It lay 2.7 Å from the slab, and at -0.65 eV against the free molecule in rev-vdW-DF2. So no clear barrier over the gas was seen, but the potential may hide one further in. In rev-vdW-DF2 it takes 0.7 eV/Å to hold it there, so it's on a steep slope, and the top lies elsewhere.", "rates": {"about": "By transition-state theory, at kT/h over the highest in free energy of the top and the two sides, with no tunnelling, diffusion or count of equivalent paths. Where two fragments meet, a constant is per site, and is to be multiplied by both coverages. The adsorbate's atoms vibrate harmonically on a rigid slab, with imaginary modes and those under 50 cm⁻¹ raised to that, which understates the entropy of what is loosely bound. They leave out the layer's own vibrations and the entropy of its arrangements. The products apart have no energy here, so no rise to them is counted.", "°C": [200, 300, 400], "forward": {"rev-vdW-DF2_zero_point_change_to_the_top_eV": -0.02, "rev-vdW-DF2_prefactor_over_the_top_at_300_°C_per_s": "1.6e+13", "log10_rate_constant_per_s": {"rev-vdW-DF2": [8.8, 9.6, 10.2], "r²SCAN+rVV10": [9.5, 10.2, 10.6], "optB88-vdW": [8.8, 9.6, 10.2], "RPBE": [10.1, 10.6, 11.1], "range": [1.3, 1.0, 0.9], "range_without_RPBE": [0.7, 0.6, 0.4]}}, "from_the_gas": {"about": "Of an ideal gas that is trapped at every collision, and then either leaves or takes this step, on 15 sites a nm². It assumes a free way to where the path begins, which may be a ready hole in the layer, so the real chance may be orders of magnitude lower.", "collisions_per_site_and_s_at_10_Pa": [5200.0, 4700.0, 4300.0], "log10_chance_per_collision_if_the_way_in_is_free": {"rev-vdW-DF2": [0.0, 0.0, 0.0], "r²SCAN+rVV10": [0.0, 0.0, 0.0], "optB88-vdW": [0.0, 0.0, 0.0], "RPBE": [-7.7, -7.2, -6.9], "range": [7.7, 7.2, 6.9], "range_without_RPBE": [0.0, 0.0, 0.0]}}}, "in_rev-vdW-DF2": {"apart": {"RuCl4*": "Ru to 3 Ru; Cl to 1 Ru (×3); Ru to a spectator's O", "Cl*": "Cl to 3 Ru"}, "along_the_path": {"before": {"eV_against_the_top_on_the_structures_mesh": -0.19, "parting_Ru1–Cl4_Å": 2.49, "bonded": "Ru to 3 Ru; Cl to 3 Ru; Cl to 1 Ru"}, "top": {"eV_against_the_top_on_the_structures_mesh": 0.0, "parting_Ru1–Cl4_Å": 3.31, "bonded": "Ru to 3 Ru; Cl to 3 Ru; Cl to 1 Ru"}, "after": {"eV_against_the_top_on_the_structures_mesh": -0.14, "parting_Ru1–Cl4_Å": 3.89, "bonded": "Ru to 3 Ru; Cl to 3 Ru; Cl to 1 Ru; Ru to a spectator's O"}}, "at_the_top": {"bonds_to_the_slab_Å": {"Ru1–Ru(s)": [2.46, 2.72, 3.12], "Cl4–Ru(s)": [2.44, 2.45, 2.48], "Cl5–Ru(s)": [2.4]}, "own_bonds_Å": {"Ru1–Cl2": 2.22, "Ru1–Cl3": 2.24, "Ru1–Cl5": 2.27}, "bader_charge_e": -0.44, "bader_charges_e": {"Ru1": 0.81, "Cl2": -0.31, "Cl3": -0.3, "Cl4": -0.34, "Cl5": -0.3}, "work_function_eV": {"the_layer_alone": 6.38, "with_it": 6.3}, "moment_of_the_cell_μB": 0.41, "wavenumbers_cm-1": "25i 58 69 79 87 112 138 145 153 171 203 258 320 361 383", "to_the_nearest_spectators_Å": ["Ru1–O(l) 2.75", "Cl5–O(l) 2.90", "Cl3–O(l) 3.03"], "structure_Å": "Ru1 0.00 0.00 2.16; Cl2 0.68 1.77 3.32; Cl3 -1.67 -0.48 3.59; Cl4 3.30 0.13 1.84; Cl5 0.78 -2.14 2.28; Ru(s) -0.67 0.82 -0.06; Ru(s) 0.61 -1.50 -0.02; Ru(s) 1.98 0.83 -0.10; Ru(s) 3.33 -1.44 -0.08; Ru(s) 4.64 0.80 -0.08; O(l) -2.02 1.59 1.16; O(l) 3.29 -3.00 1.11; O(l) -3.45 -0.76 1.15"}}, "notes": ["Each method takes the free molecule at its own lowest spin, with 0 unpaired electrons in rev-vdW-DF2, but 4 in r²SCAN+rVV10. On the surface they all began from rev-vdW-DF2's spin, so one that favours another may bind it too weakly, by up to several tenths of an eV."], "doubts": ["Some of these results are doubtful; see the notes after them."], "notes_on_the_results": {"doubts": ["On PET-MAD 47 of 112 starts of RuCl4* on the clean face broke up, so it may split as it lands. Its state is only the lowest that stayed whole."]}, "run_times": ["a search for a fragment's layers with the learned potential PET-MAD (82 atoms): 707 s on 16 vCPUs (AMD EPYC).", "anneals by molecular dynamics, and relaxations with a learned potential, and not DFT (74 atoms): 107 s on one shared H100.", "relaxations with a learned potential, and not DFT (74 atoms): 1 s on one shared H100.", "rev-vdW-DF2 relaxation of a slab in our DFT code, 4 runs (74 atoms): 36 to 42 s each on 16 vCPUs (AMD EPYC).", "rev-vdW-DF2 single point on a slab in our DFT code, with a search for lower electronic states, 4 runs (74 to 79 atoms): 19 to 397 s each on 16 vCPUs (AMD EPYC).", "a search for a fragment's poses with the learned potential PET-MAD (69 atoms): 851 s on 16 vCPUs (AMD EPYC).", "a search for a step's saddles with the learned potential PET-MAD, 2 runs (69 to 79 atoms): 686 to 719 s each on 16 vCPUs (AMD EPYC).", "a search for a fragment's poses among spectators with the learned potential PET-MAD (79 atoms): 395 s on 16 vCPUs (AMD EPYC).", "rev-vdW-DF2 search for a saddle and its ends in our DFT code, with the learned potential PET-MAD choosing the steps (79 atoms): 1,623 s on 16 vCPUs (AMD EPYC).", "r²SCAN+rVV10 single point on a slab in our DFT code, with a search for lower electronic states, 2 runs (74 to 79 atoms): 116 to 1,029 s each on 16 vCPUs (AMD EPYC, Intel Xeon).", "optB88-vdW single point on a slab in our DFT code, with a search for lower electronic states, 2 runs (74 to 79 atoms): 38 to 780 s each on 16 vCPUs (AMD EPYC, Intel Xeon).", "RPBE single point on a slab in our DFT code, with a search for lower electronic states, 2 runs (74 to 79 atoms): 33 to 344 s each on 16 vCPUs (AMD EPYC).", "rev-vdW-DF2 force constants of an adsorbate by finite differences in our DFT code (79 atoms): 1,494 s on 16 vCPUs (Intel Xeon)."]}